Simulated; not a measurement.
{"material": "amorphous SiO₂/largely crystalline HfO₂ with an oxide layer of 50% Eu and 50% La", "family": "dipole layers between amorphous silica and largely crystalline hafnia", "design": {"dopant": "La", "codopant": "Eu", "share": 50}, "added_cations_1e14_per_cm2": {"Eu": 3.63, "La": 3.63}, "method": "Learned potentials made this structure. NEP89 quenched the two films, and PET-MAD relaxed them, and then, with every mass set to 25 u, melted the middle of the stack at 5000 K, held it at 3200 K for 4.5 ps, cooled it to 1400 K in 9 ps and then to 100 K, and relaxed it. r²SCAN in VASP at 420 eV (PAW, Γ point, dipole correction) then relaxed it for up to 12 steps, towards 0.12 eV/Å. Atoms tagged 0 stayed where the potentials put them, and those tagged 2 moved as one body. A threshold shift is the vacuum step of a blank, which is the same stack with a layer of HfO₂, less this stack's. The learned potential is poor for open 4f shells, so it melted Y in place of Eu, and only the DFT relaxation tells the two apart. There Eu is trivalent, with its 4f electrons held in the core, so their levels are left out of the gap. Our DFT code has no PAW file of Eu, Gd or Yb with 4f in the core, so VASP calculated these cells. The undoped ones are our DFT code's.", "check_against_measurements": "This method missed its check: for six elements, differences between mean shifts were 0.32 V off, where 0.25 was allowed and predicting no change gives 0.44. That supports a large change's direction, and not its size. The other quantities are unchecked. No measured shift was compared for Eu.", "limits": "There is no silicon channel, gate metal or fixed charge, and the layer was put at the interface by hand. The potentials have no explicit long-range electrostatics. PET-MAD's energies favour large dipoles more than r²SCAN's do, so it probably exaggerates differences between layers. The slab's free faces can set its gap. The melt's height is fixed by an assumed volume for each oxide, which the added thickness mostly repeats.", "note": "This is one small glass. Its step scatters from glass to glass by 0.6 to 1.2 V, depending on the layer, so only the mean of many is a prediction. A state's shares are of its weight inside VASP's PAW spheres, and another division would give other shares.", "zero_of_the_shifts": "The blank only adds HfO₂ to HfO₂, which should shift nothing, yet its vacuum step lies 0.26 ± 0.05 V from that of the stack with no layer, for an unknown cause. So the zero of these shifts is unsure by about that much, and those from the blank were mostly more negative than the measured ones.", "threshold_shift_of_all_cells_V": {"mean": -0.536, "standard_error": 0.068, "cells": 127, "mean_from_the_stack_with_no_layer": -0.275}, "r2SCAN": {"vacuum_step_hafnia_less_silica_eV": -0.36, "slab_gap_eV": 3.964, "highest_filled_state_shares": {"O": 0.94, "Si": 0.0, "Hf": 0.06, "Eu": 0.0, "La": 0.0}, "lowest_empty_state_shares": {"O": 0.2, "Si": 0.01, "Hf": 0.1, "Eu": 0.09, "La": 0.61}, "threshold_shift_V": -1.006, "largest_force_left_eV_per_angstrom": 0.121, "dopants": {"Eu": {"effective_coordination_number": 5.37, "oxygen_bond_angstrom": 2.303, "share_of_its_oxygens_on_Si": 0.5, "share_of_its_oxygens_on_Hf": 0.44}, "La": {"effective_coordination_number": 4.6, "oxygen_bond_angstrom": 2.388, "share_of_its_oxygens_on_Si": 0.37, "share_of_its_oxygens_on_Hf": 0.58}}, "Si_O_Si_bridges": 43, "oxygens_on_one_Si": 10, "O_O_bonds": 0}, "structure_from_the_learned_potentials": {"cell_angstrom": [10.5, 10.5, 30.0], "elements": "O O O O O Si Si O Si Si Si Si O O O O O O Si O O O Si O Si Si O Si Si O O O O O O Si O O O O Si O O O O Si Si Si O O O Si Si Si O O O O O O O Si O O O Si O O Si Si O O Hf O O O Hf Hf O O O O Hf O O Hf O O Hf O Hf O O O Hf O O O O O Hf Hf O O O O O O O Hf O O O O O O O Hf Hf Hf Hf O O O O O Hf O O Hf Hf O O Hf Hf O O Hf Hf O Hf Hf O O O O Eu O O La O La O O O O Eu O La La O Eu O Eu", "tags": "00011101110100101100001110110011101000110001010010101100001001111000111112211211212111211122221112222112222221121112112221112222221211211211122111111111111111111111", "positions_angstrom": [[0.65, 7.372, 8.895], [7.923, 1.244, 9.123], [8.606, 9.774, 6.11], [0.413, 3.39, 12.572], [3.008, 10.47, 11.042], [7.626, 6.934, 10.371], [7.054, 9.508, 6.553], [6.549, 7.642, 11.293], [8.108, 2.83, 9.489], [5.362, 2.018, 13.565], [3.577, 5.791, 7.485], [4.363, 0.84, 11.068], [9.646, 9.429, 8.418], [1.666, 3.479, 5.558], [8.999, 7.903, 10.458], [0.365, 2.667, 7.657], [10.493, 5.926, 12.587], [3.417, 7.217, 10.93], [6.63, 6.561, 7.288], [2.725, 1.775, 7.18], [2.504, 6.864, 6.886], [7.392, 6.573, 8.733], [10.056, 2.304, 11.775], [0.676, 1.145, 11.526], [8.259, 0.933, 13.932], [6.426, 0.661, 8.861], [5.569, 0.286, 10.173], [8.832, 5.644, 12.702], [10.016, 9.482, 6.85], [9.395, 3.806, 5.786], [9.436, 2.935, 10.409], [8.194, 5.6, 11.18], [2.106, 7.882, 13.142], [0.58, 0.2, 6.667], [5.017, 1.809, 19.018], [1.262, 1.297, 7.67], [8.175, 3.65, 8.099], [7.003, 2.709, 5.859], [6.751, 3.229, 10.32], [4.76, 4.966, 10.634], [0.353, 3.848, 6.51], [1.536, 0.612, 9.098], [5.041, 6.431, 7.577], [4.207, 2.404, 10.619], [3.737, 4.37, 6.74], [3.59, 7.596, 12.522], [5.783, 1.675, 6.169], [3.136, 2.977, 6.175], [8.5, 4.382, 13.599], [4.432, 2.27, 5.442], [0.805, 9.886, 14.657], [7.929, 3.869, 6.512], [3.288, 5.665, 10.479], [1.474, 0.136, 10.598], [6.676, 9.743, 8.126], [6.801, 7.912, 6.383], [5.627, 1.62, 7.803], [6.175, 0.134, 5.727], [4.391, 2.356, 14.795], [0.434, 5.36, 7.127], [0.163, 8.031, 6.433], [10.201, 8.466, 9.578], [0.632, 9.235, 10.71], [5.452, 3.413, 12.666], [4.427, 8.902, 13.052], [0.928, 6.899, 7.339], [2.892, 5.455, 8.917], [7.207, 5.324, 6.402], [5.332, 3.53, 11.003], [1.188, 4.802, 12.747], [2.243, 4.936, 11.493], [4.503, 6.447, 13.23], [10.396, 3.007, 19.082], [1.579, 0.185, 22.546], [10.323, 8.29, 24.556], [6.878, 6.48, 20.886], [5.047, 6.623, 16.651], [3.326, 1.601, 23.029], [6.044, 8.29, 15.939], [10.326, 1.53, 20.91], [6.828, 0.232, 24.5], [8.949, 8.868, 17.113], [10.324, 6.85, 23.032], [3.11, 9.8, 19.555], [6.341, 6.903, 18.218], [8.625, 5.498, 20.321], [5.075, 7.964, 22.742], [6.523, 0.225, 17.643], [1.577, 0.452, 20.309], [6.898, 1.069, 20.718], [5.076, 9.438, 24.131], [8.586, 5.436, 22.546], [3.325, 0.232, 24.502], [8.572, 7.962, 22.744], [7.079, 8.826, 17.725], [0.901, 9.09, 17.618], [9.025, 1.592, 15.182], [6.822, 8.29, 24.558], [5.075, 2.716, 22.739], [6.827, 5.481, 24.501], [5.076, 4.187, 24.129], [1.479, 5.692, 20.364], [5.562, 9.015, 19.812], [10.328, 5.481, 24.506], [3.326, 5.483, 24.504], [3.326, 8.292, 24.556], [8.586, 0.184, 22.546], [1.578, 5.435, 22.547], [10.328, 0.23, 24.504], [10.041, 8.037, 18.815], [9.106, 6.281, 18.559], [8.576, 2.713, 22.744], [3.316, 6.618, 20.899], [1.353, 6.925, 18.701], [0.108, 9.528, 20.21], [1.575, 7.963, 22.745], [8.217, 8.911, 19.552], [2.781, 8.65, 17.882], [3.324, 6.852, 23.031], [6.823, 6.852, 23.032], [1.576, 9.437, 24.131], [3.934, 7.044, 18.405], [6.585, 2.858, 17.022], [3.181, 7.65, 16.063], [5.08, 0.189, 22.545], [10.327, 3.04, 24.553], [8.576, 9.436, 24.131], [6.824, 3.042, 24.555], [1.578, 2.713, 22.742], [1.578, 4.186, 24.131], [8.826, 0.057, 20.468], [3.328, 3.041, 24.555], [3.258, 1.402, 20.989], [5.156, 7.126, 20.027], [6.825, 1.603, 23.03], [10.273, 6.845, 20.848], [8.905, 1.227, 18.742], [8.579, 4.187, 24.13], [4.866, 0.33, 20.366], [8.116, 3.715, 19.446], [7.068, 2.138, 18.8], [10.327, 1.6, 23.029], [5.077, 5.437, 22.544], [1.699, 4.24, 18.97], [8.155, 9.825, 13.764], [8.867, 1.549, 12.545], [4.822, 1.412, 16.867], [10.341, 4.348, 20.6], [6.767, 1.59, 14.157], [10.267, 8.579, 13.14], [10.152, 3.633, 17.188], [8.109, 4.018, 15.808], [1.158, 1.452, 18.629], [1.946, 4.839, 14.162], [3.739, 4.942, 16.463], [8.44, 7.041, 13.459], [6.452, 7.99, 13.546], [3.392, 10.268, 16.687], [1.595, 5.254, 16.905], [10.327, 0.378, 16.657], [6.112, 5.467, 15.366], [2.91, 9.347, 14.701], [4.77, 0.872, 12.628], [4.203, 4.649, 14.377]]}, "structure_after_r2SCAN": {"cell_angstrom": [10.5, 10.5, 30.0], "elements": "O O O O O Si Si O Si Si Si Si O O O O O O Si O O O Si O Si Si O Si Si O O O O O O Si O O O O Si O O O O Si Si Si O O O Si Si Si O O O O O O O Si O O O Si O O Si Si O O Hf O O O Hf Hf O O O O Hf O O Hf O O Hf O Hf O O O Hf O O O O O Hf Hf O O O O O O O Hf O O O O O O O Hf Hf Hf Hf O O O O O Hf O O Hf Hf O O Hf Hf O O Hf Hf O Hf Hf O O O O Eu O O La O La O O O O Eu O La La O Eu O Eu", "tags": "00011101110100101100001110110011101000110001010010101100001001111000111112211211212111211122221112222112222221121112112221112222221211211211122111111111111111111111", "positions_angstrom": [[0.65, 7.372, 8.895], [7.923, 1.244, 9.123], [8.606, 9.774, 6.11], [0.497, 3.384, 12.554], [2.953, 10.578, 11.075], [7.62, 6.956, 10.353], [7.054, 9.508, 6.553], [6.534, 7.659, 11.253], [8.118, 2.835, 9.484], [5.348, 2.125, 13.528], [3.577, 5.791, 7.485], [4.334, 0.908, 11.059], [9.646, 9.429, 8.418], [1.666, 3.479, 5.558], [8.988, 7.922, 10.439], [0.365, 2.667, 7.657], [10.55, 5.938, 12.432], [3.346, 7.296, 10.804], [6.63, 6.561, 7.288], [2.725, 1.775, 7.18], [2.504, 6.864, 6.886], [7.392, 6.573, 8.733], [10.018, 2.368, 11.79], [0.518, 1.104, 11.512], [8.226, 1.076, 13.96], [6.426, 0.661, 8.861], [5.536, 0.324, 10.168], [8.904, 5.724, 12.625], [10.016, 9.482, 6.85], [9.395, 3.806, 5.786], [9.445, 2.984, 10.393], [8.198, 5.622, 11.146], [2.104, 8.079, 13.042], [0.58, 0.2, 6.667], [5.168, 2.258, 18.926], [1.262, 1.297, 7.67], [8.175, 3.65, 8.099], [7.003, 2.709, 5.859], [6.748, 3.251, 10.256], [4.807, 5.041, 10.582], [0.353, 3.848, 6.51], [1.536, 0.612, 9.098], [5.041, 6.431, 7.577], [4.207, 2.473, 10.592], [3.737, 4.37, 6.74], [3.557, 7.749, 12.375], [5.783, 1.675, 6.169], [3.136, 2.977, 6.175], [8.574, 4.487, 13.565], [4.432, 2.27, 5.442], [0.874, 10.186, 14.52], [7.929, 3.869, 6.512], [3.316, 5.713, 10.462], [1.424, 0.169, 10.604], [6.676, 9.743, 8.126], [6.801, 7.912, 6.383], [5.627, 1.62, 7.803], [6.175, 0.134, 5.727], [4.331, 2.548, 14.692], [0.434, 5.36, 7.127], [0.163, 8.031, 6.433], [10.204, 8.465, 9.581], [0.646, 9.236, 10.687], [5.539, 3.48, 12.601], [4.471, 9.008, 12.851], [0.928, 6.899, 7.339], [2.892, 5.455, 8.917], [7.207, 5.324, 6.402], [5.352, 3.593, 10.951], [1.226, 4.831, 12.709], [2.341, 4.936, 11.509], [4.425, 6.563, 13.048], [10.541, 3.393, 18.944], [1.737, 0.607, 22.337], [10.481, 8.713, 24.347], [7.059, 6.9, 20.708], [5.115, 6.977, 16.588], [3.484, 2.024, 22.821], [6.017, 8.681, 15.923], [10.491, 1.944, 20.712], [6.986, 0.654, 24.292], [8.99, 9.223, 17.0], [10.482, 7.272, 22.824], [3.252, 10.192, 19.372], [6.465, 7.215, 18.102], [8.771, 5.882, 20.138], [5.233, 8.387, 22.534], [6.616, 0.605, 17.607], [1.747, 0.845, 20.136], [7.061, 1.466, 20.536], [5.234, 9.86, 23.922], [8.745, 5.859, 22.338], [3.484, 0.655, 24.294], [8.73, 8.385, 22.536], [7.141, 9.192, 17.658], [0.972, 9.419, 17.415], [8.973, 1.815, 15.176], [6.98, 8.713, 24.35], [5.233, 3.138, 22.53], [6.985, 5.903, 24.293], [5.234, 4.61, 23.921], [1.615, 6.099, 20.196], [5.712, 9.382, 19.64], [10.486, 5.904, 24.297], [3.484, 5.905, 24.295], [3.484, 8.715, 24.348], [8.745, 0.607, 22.338], [1.736, 5.857, 22.338], [10.486, 0.653, 24.295], [10.138, 8.433, 18.643], [9.286, 6.64, 18.373], [8.734, 3.136, 22.535], [3.446, 7.024, 20.724], [1.506, 7.343, 18.562], [0.257, 9.953, 19.989], [1.733, 8.385, 22.537], [8.356, 9.309, 19.424], [2.846, 8.976, 17.758], [3.482, 7.275, 22.823], [6.981, 7.274, 22.824], [1.734, 9.86, 23.923], [4.074, 7.466, 18.302], [6.687, 3.251, 16.865], [3.224, 7.913, 15.966], [5.238, 0.611, 22.337], [10.486, 3.463, 24.345], [8.734, 9.859, 23.923], [6.982, 3.464, 24.346], [1.737, 3.136, 22.533], [1.736, 4.609, 23.922], [8.988, 0.468, 20.279], [3.486, 3.463, 24.347], [3.424, 1.786, 20.798], [5.305, 7.495, 19.905], [6.983, 2.026, 22.822], [10.409, 7.247, 20.659], [9.052, 1.641, 18.569], [8.737, 4.609, 23.922], [5.034, 0.714, 20.199], [8.253, 4.116, 19.243], [7.197, 2.524, 18.643], [10.485, 2.022, 22.821], [5.235, 5.86, 22.336], [1.817, 4.646, 18.808], [8.254, 9.97, 13.778], [8.756, 1.742, 12.556], [4.855, 1.74, 16.788], [10.476, 4.755, 20.426], [6.668, 1.565, 14.198], [10.279, 8.779, 13.144], [10.307, 3.983, 17.021], [8.278, 4.402, 15.802], [1.33, 1.861, 18.465], [1.932, 4.965, 14.154], [3.884, 5.25, 16.423], [8.553, 7.127, 13.39], [6.437, 7.95, 13.559], [3.432, 10.561, 16.56], [1.692, 5.644, 16.759], [10.514, 0.776, 16.524], [6.162, 6.002, 15.108], [3.023, 9.67, 14.529], [4.692, 0.982, 12.63], [4.262, 4.85, 14.313]]}, "run_times": ["melt and quench of 2 cells with the learned potential PET-MAD, 64 runs (164 atoms): 2,066 to 4,894 s each on 4 vCPUs (AMD EPYC, Intel Xeon).", "r²SCAN relaxation in VASP, 127 runs (164 atoms): 2,316 to 6,812 s each on 16 vCPUs (AMD EPYC, Intel Xeon).", "HSE06 single point in VASP, 4 runs (164 atoms): 1,960 to 2,099 s each on 16 vCPUs (AMD EPYC)."]}